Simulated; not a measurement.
{"formula": "ZrP2O7", "space_group": "Pnnm", "property": "point defect", "of": {"defect": "Eu on Zr's site"}, "method": {"name": "r²SCAN supercell at one k-point, searched from several starting structures in PBEsol, corrected for its size, and set against HSE06's band edges", "program": "VASP 6.6.1, with our DFT code for the band edges and the permittivity, and pydefect 0.10.1 for the correction", "known_error": "Levels of a 4f shell weren't checked against measurement, but in r²SCAN Eu's lay 1.1 and 2.9 eV nearer the valence band, in two crystals, than an empirical model of spectra puts them; formation energies were 0.5 eV off for Schottky and Frenkel pairs, nearly all in halides, and a like calculation of neutral oxygen vacancies was 0.8 eV off."}, "notes": ["Charges from +1 to −3 were calculated, in a supercell of 80 atoms whose images lie 10.9 Å apart. There, at one mean-value k-point, away from Γ, VASP relaxed 17 defect structures with PBEsol, and then, with r²SCAN, the best at each charge that the defect held. A relaxation stops, often at its first step in the second functional, once it is predicted to gain under 4 meV more in the first or 8 meV in the second, and that gain is counted. One that runs out of steps may have up to 50 meV left. The size correction (after Kumagai and Oba) uses a static permittivity of 7.8 to 8.3 by axis.", "Each charge's spin was set by Hund's rule. Only the nearest neighbours are listed, so longer bonds may be left out.", "The remaining notes are on the crystal's structure and ground state.", "A real form can lie above another if it is made at high pressure or temperature. DFT can also misrank two forms, as r²SCAN puts rutile above anatase, and hcp Co above bcc.", "The gap in r²SCAN is typically 20 to 30% too narrow, by our tests."], "caution": "Some of these results are doubtful; see the notes after them.", "structure": {"cell": {"a": 6.797, "b": 8.482, "c": 5.442}, "sites": [["Zr", "2a", 0, 0, 0], ["P", "4g", 0.1889, 0.3932, 0], ["O", "2c", 0, 0.5, 0], ["O", "4g", 0.1189, 0.2242, 0], ["O", "8h", 0.198, 0.933, 0.2691]], "relaxed_in": "r²SCAN", "starting_structure": "a measured one from the Crystallography Open Database"}, "values": {"stable_charges": null, "transition_levels": null, "formation_energy_with_fermi_level_at_valence_band_top_eV": null, "formation_energy_with_fermi_level_in_mid_gap_eV": null}, "ground_state": {"method": "r²SCAN", "program": "our DFT code", "energy_above_hull_meV_per_atom": 19, "magnetic_order": "none"}, "notes_on_the_results": {"notes": ["The perfect crystal gains by a distortion that a defect or a carrier set off in another calculation, so it is probably unstable at 0 K, and these numbers are for the undistorted form.", "The band edges are HSE06's, by our DFT code, 6.1 eV apart. Aligned by the mean electrostatic potential, HSE06's valence-band top lies 0.82 eV below r²SCAN's, and its conduction-band bottom 0.35 eV above r²SCAN's, whose gap is 4.90 eV with the supercell's settings. Unless it is said below, a deep level stays put while those edges move, so its depth changes by that edge's shift.", "The defect's levels aren't settled, since at a charge of −2 and −3 a run didn't finish or didn't settle.", "The study goes on without counting those runs of the defect, so none of the numbers below is settled. That leaves no calculated state at a charge of −2 and −3, though one there may be stable. It may lie far lower, so any formation energy below may be far too high, and any charge beyond those that were calculated is a guess. As the Fermi level rises through the gap, the defect's charge goes from 0 to −1. (0/−1) lies 1.20 eV above the valence-band top and 4.87 eV below the conduction-band bottom. But one of the defect's orbitals is on the border between those that move with their band edge and those that don't, which leaves its donor level (between 5.39 and 6.07 eV below the conduction-band bottom) unsettled.", "At a charge of −1, with six unpaired electrons and 98% of the atoms' spin on one Eu, it has 6 O at 2.30 to 2.35 Å, where Zr had 6 O at 2.07 Å. At a charge of 0, with five unpaired electrons and 85% of the atoms' spin on one Eu, it has 6 O at 2.27 to 2.34 Å, where Zr had 6 O at 2.07 Å.", "Formation energy, not settled: −0.20 eV with the Fermi level in mid-gap (1.63 eV at the valence-band top and −3.23 eV at the conduction-band bottom), under the conditions of growth that favour the defect most, with chemical potentials, counted from the elements at 0 K, of −8.35 eV for Eu and −10.53 eV for Zr, in equilibrium with O₂ gas at 1000 K and 1 bar, solid EuP₃O₉ from the Materials Project and solid EuPO₄ from the Materials Project. Where the energy is below zero, the defect would form until it had moved the Fermi level.", "At a charge of 0 the defect can capture an electron from the conduction-band bottom, which frees 4.87 eV. Its luminescence isn't settled, since its levels aren't, so these numbers are only for information. The atoms then move, by 0.5 amu^½ Å in mass-weighted distance, and give 0.38 eV to phonons, so the emission peaks at 4.49 eV. Of that relaxation, 0.36 eV is the correction for the cell's size, mostly for the ions' polarisation beyond it. The motion and its forces are only those within the cell. They relax too little within the cell for the phonons' energy to be told from noise, but by a classical estimate the band is 0.33 eV wide at half its height at 300 K. As it came, that energy is 218 meV, for a Huang–Rhys factor of 1.7, which is only for information. The two states' parabolas cross 13.4 eV up, which is the classical barrier to capture without light. Any error in HSE06's gap passes into these energies.", "At a charge of −2 and −3 at least one starting structure didn't settle, or rearranged the whole cell, and is left out. Where Eu has a partly filled d or f shell, its levels are less sure, since r²SCAN misplaces such a shell. The spin isn't settled, since with seven unpaired electrons the charge of 0 lies only about 0.06 eV higher than with five. Spin–orbit coupling is left out, though it is strong in the f shell of Eu.", "The remaining notes are on the crystal's structure and ground state.", "Its volume ends 6% larger than in the measured structure from which it began, which is beyond the usual error.", "The crystal lies 19 meV per atom above another structure of this formula, one built by analogy with a form of HfP₂O₇, in space group P2_1/c."]}, "run_times": {"this_property": ["Our DFT code, r²SCAN single point (20 atoms, 36 k-points): 9 s on 4 vCPUs (Intel Xeon).", "Our DFT code, HSE06 single point with band energies (20 atoms, 24 k-points, bands at 3 k-points): 65 s on 16 vCPUs (Intel Xeon).", "Our DFT code, r²SCAN single point with band energies (20 atoms, 90 k-points, bands at 4 k-points): 20 s on 4 vCPUs (Intel Xeon).", "Our DFT code, r²SCAN DFPT Γ-point phonons, permittivity and Born charges with their ground state (20 atoms, 36 k-points, further k-points of its own for the field's response): 35 s on 16 vCPUs (AMD EPYC).", "pydefect, finite-size charge corrections, 12 runs: 2 to 4 s each on 4 vCPUs, summing to 32 s.", "Its runs, timed or not, include those on the perfect crystal, and any on an element, but not those behind its hull of competing phases."]}}